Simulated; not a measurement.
{"material": "amorphous Nb₀.₆Hf₀.₄O₁.₆₇N₀.₄₂ on InGaAs₂", "family": "amorphous insulators on silicon, germanium and other cubic channels", "design": {"channel": "InGaAs2", "host": "Nb", "guest": "Hf", "share": 0.4, "nitrogen": 0.2}, "what": "one periodic stack of amorphous Nb₀.₆Hf₀.₄O₁.₆₇N₀.₄₂ and InGaAs₂(001), with two interfaces", "formula": "Ga24Hf18In24Nb27As40N21O84", "method": "A stack is periodic, with two abrupt interfaces on InGaAs₂(001), and has no native oxide, interlayer, hydrogen or fixed charge. Both of the channel's faces end in Ga and In. The insulator has just enough extra anions to take the electrons of the faces' cut bonds. The channel is an unstrained, ordered cell of eight atoms, and not a random alloy. The insulator was melted and quenched between the faces by the learned potential PET-MAD, with every mass set to 25 u, under restraints that keep the channel whole, its back bonds free of anions, the anions apart and the film unpolarised. Then r²SCAN relaxed it for up to about eight steps at one k-point, with the channel's inner planes held, and lined up the two sides by the potentials at their atoms. The insulator's edges are medians over 6 cells of the glass alone, which PET-MAD quenched and r²SCAN relaxed. They are from PBE0 with 1/ε∞ of exact exchange, in one snapshot of PET-MAD's zero-point and 300 K vibrations. The channel's edges are HSE06's at r²SCAN's lattice, with the valence edge raised as spin–orbit coupling raises r²SCAN's. The code is our DFT code, but for the channel's lattice and spin–orbit shift and the glass's ε∞, which are VASP's.", "check_against_measurements": {"summary": "This method failed its check, against internal photoemission from one group on 12 channels and photoemission from seven groups on silicon. Between channels, a change in the insulator's conduction edge over the channel's valence edge was 0.68 eV off (root mean square), where 0.5 was allowed and predicting no change gives 0.70. A change of insulator was 0.69 eV off for electrons, against 0.64, and 0.87 for holes, against 0.92. Without silica, both were about twice as far off as predicting no change. Against internal photoemission, the conduction edges of insulators other than silica lay 0.5 eV too low on silicon, on average, and 0.5 eV too high on germanium. Barriers for holes were 0.7 eV too high on average, and Al₂O₃'s and HfO₂'s on silicon 0.9 to 2.3 eV too high. Nine of the alloy channels weren't compared, SiGe among them. The channel's gap, which the barrier for electrons subtracts, is unchecked, as are the density, the permittivity and the bonds.", "properties": {}}, "caveats": ["The potential feels no long-range field, and it sets where the ions near the interface end up, and so the interface's dipole. Melting eight pairs again in r²SCAN moved their mean barriers by up to 0.7 eV, and the standard errors leave that out.", "A stack has a gap if r²SCAN gives it over 0.3 eV at its one k-point. The others are averaged in, and the mean is unsound if they are the majority.", "By our own rule, a cell is partly crystallised if its cations' strongest Bragg peak is over half a perfect crystal's. Glassy ones have 0.15 to 0.4 of it, and some lie between.", "The hybrid's gaps of these glasses can miss those of real films by about 2 eV either way. Silica's is 9.9 eV against a measured 8.9 (Afanas'ev and Stesmans, 2000)."], "this_stack": {"electron_barrier_ev": 1.385, "hole_barrier_ev": 1.984, "r2scan_gap_at_one_k_point_ev": 1.356}, "mean_of_all_stacks": {"electron_barrier_ev": 1.334, "hole_barrier_ev": 2.033, "percent_with_a_gap": 100.0}, "partly_crystallised": false, "strongest_bragg_peak_of_the_cations": 0.201, "mean_atom_of_the_channel_faces": {"bonds_to_insulator_anions": 2.125, "bonds_to_insulator_cations": 0.062, "bonds_along_the_face": 0.0, "share_with_under_four_bonds": 0.0}, "largest_force_left_ev_angstrom": 0.089, "quench_ps": 14.4, "structure_from_learned_potential": {"lattice_angstrom": [[11.782, 0.0, 0.0], [0.0, 11.782, 0.0], [0.0, 0.0, 32.748]], "sites_fractional": [["Ga", 0.016, 0.0437, 0.4465], ["In", 0.2508, 0.2486, 0.4472], ["Ga", 0.0355, 0.4849, 0.4637], ["In", 0.2379, 0.7244, 0.4458], ["Ga", 0.5248, 0.0267, 0.4687], ["In", 0.7332, 0.2641, 0.4513], ["Ga", 0.5227, 0.5098, 0.4354], ["In", 0.7382, 0.7425, 0.4592], ["As", 0.1153, 0.3792, 0.405], ["As", 0.3986, 0.127, 0.4075], ["As", 0.1188, 0.8852, 0.4088], ["As", 0.3871, 0.6291, 0.3995], ["As", 0.6291, 0.3777, 0.3943], ["As", 0.8722, 0.1354, 0.404], ["As", 0.6112, 0.8818, 0.4136], ["As", 0.8923, 0.6298, 0.4122], ["Ga", 0.9964, 0.2515, 0.3599], ["In", 0.2572, 0.0068, 0.3615], ["Ga", 0.9946, 0.7532, 0.3631], ["In", 0.2491, 0.4995, 0.3581], ["Ga", 0.4987, 0.2494, 0.3583], ["In", 0.7445, 0.9939, 0.3619], ["Ga", 0.5068, 0.7613, 0.3605], ["In", 0.7682, 0.5188, 0.3592], ["As", 0.1151, 0.125, 0.3148], ["As", 0.385, 0.375, 0.3148], ["As", 0.1151, 0.625, 0.3148], ["As", 0.385, 0.875, 0.3148], ["As", 0.6151, 0.125, 0.3148], ["As", 0.885, 0.375, 0.3148], ["As", 0.6151, 0.625, 0.3148], ["As", 0.885, 0.875, 0.3148], ["Ga", 0.0, 0.0, 0.2698], ["In", 0.25, 0.25, 0.2698], ["Ga", 0.0, 0.5, 0.2698], ["In", 0.25, 0.75, 0.2698], ["Ga", 0.5, 0.0, 0.2698], ["In", 0.75, 0.25, 0.2698], ["Ga", 0.5, 0.5, 0.2698], ["In", 0.75, 0.75, 0.2698], ["As", 0.1151, 0.375, 0.2249], ["As", 0.385, 0.125, 0.2249], ["As", 0.1151, 0.875, 0.2249], ["As", 0.385, 0.625, 0.2249], ["As", 0.6151, 0.375, 0.2249], ["As", 0.885, 0.125, 0.2249], ["As", 0.6151, 0.875, 0.2249], ["As", 0.885, 0.625, 0.2249], ["Ga", 0.0, 0.25, 0.1799], ["In", 0.25, 0.0, 0.1799], ["Ga", 0.0, 0.75, 0.1799], ["In", 0.25, 0.5, 0.1799], ["Ga", 0.5, 0.25, 0.1799], ["In", 0.75, 0.0, 0.1799], ["Ga", 0.5, 0.75, 0.1799], ["In", 0.75, 0.5, 0.1799], ["As", 0.1151, 0.125, 0.1349], ["As", 0.385, 0.375, 0.1349], ["As", 0.1151, 0.625, 0.1349], ["As", 0.385, 0.875, 0.1349], ["As", 0.6151, 0.125, 0.1349], ["As", 0.885, 0.375, 0.1349], ["As", 0.6151, 0.625, 0.1349], ["As", 0.885, 0.875, 0.1349], ["Ga", 0.0022, 0.0008, 0.0921], ["In", 0.243, 0.2567, 0.0884], ["Ga", 0.9987, 0.4957, 0.089], ["In", 0.2533, 0.7449, 0.0913], ["Ga", 0.5009, 0.0039, 0.0914], ["In", 0.7473, 0.2541, 0.0878], ["Ga", 0.5009, 0.4954, 0.0887], ["In", 0.7512, 0.7479, 0.0917], ["As", 0.1063, 0.3748, 0.0392], ["As", 0.3867, 0.1304, 0.0476], ["As", 0.1151, 0.8733, 0.0495], ["As", 0.3735, 0.6097, 0.0445], ["As", 0.6194, 0.3833, 0.0388], ["As", 0.8881, 0.1214, 0.0469], ["As", 0.6191, 0.8773, 0.048], ["As", 0.8819, 0.6237, 0.0457], ["Ga", 0.9879, 0.2384, 0.9962], ["In", 0.2758, 0.9719, 0.0113], ["Ga", 0.0085, 0.7442, 0.0046], ["In", 0.2064, 0.5327, 0.9942], ["Ga", 0.5085, 0.2392, 0.0001], ["In", 0.7862, 0.9663, 0.0057], ["Ga", 0.489, 0.752, 0.012], ["In", 0.7379, 0.5344, 0.9932], ["O", 0.5568, 0.4482, 0.6237], ["O", 0.0498, 0.9339, 0.5721], ["Nb", 0.8869, 0.3991, 0.9207], ["Nb", 0.8331, 0.1476, 0.5931], ["O", 0.1255, 0.6436, 0.7407], ["N", 0.4761, 0.6707, 0.6292], ["O", 0.7304, 0.7821, 0.8326], ["O", 0.1734, 0.7323, 0.5567], ["Nb", 0.1284, 0.4896, 0.8897], ["O", 0.6616, 0.9865, 0.8648], ["O", 0.4627, 0.031, 0.8938], ["O", 0.0659, 0.9248, 0.9117], ["O", 0.0028, 0.8073, 0.5024], ["Nb", 0.3574, 0.6839, 0.5479], ["O", 0.2682, 0.0039, 0.9485], ["O", 0.8231, 0.1042, 0.8031], ["O", 0.5498, 0.2019, 0.7489], ["O", 0.4803, 0.4167, 0.4793], ["O", 0.967, 0.1205, 0.6213], ["O", 0.9475, 0.5673, 0.662], ["O", 0.2998, 0.3022, 0.5085], ["Nb", 0.6692, 0.8976, 0.5533], ["Hf", 0.3915, 0.8958, 0.9237], ["Nb", 0.6922, 0.1486, 0.761], ["O", 0.5848, 0.1255, 0.9755], ["O", 0.6387, 0.6158, 0.8864], ["O", 0.9113, 0.3186, 0.4777], ["N", 0.2764, 0.0419, 0.724], ["O", 0.1385, 0.7215, 0.639], ["Nb", 0.6125, 0.9001, 0.7292], ["Nb", 0.3338, 0.9274, 0.7598], ["Hf", 0.5181, 0.0337, 0.8339], ["O", 0.9519, 0.747, 0.885], ["O", 0.3844, 0.8441, 0.9848], ["Hf", 0.423, 0.012, 0.5574], ["O", 0.6892, 0.7634, 0.7353], ["O", 0.4691, 0.1824, 0.5696], ["O", 0.4249, 0.317, 0.9601], ["Nb", 0.7831, 0.939, 0.8208], ["Nb", 0.6245, 0.3106, 0.8594], ["Nb", 0.947, 0.1532, 0.8429], ["O", 0.446, 0.7385, 0.9067], ["O", 0.3827, 0.4153, 0.6618], ["Nb", 0.1525, 0.0889, 0.9189], ["O", 0.3882, 0.6316, 0.7077], ["N", 0.5507, 0.9377, 0.5179], ["O", 0.5709, 0.8897, 0.9395], ["Nb", 0.4595, 0.8287, 0.6312], ["O", 0.2272, 0.4004, 0.8637], ["O", 0.3497, 0.733, 0.4964], ["Nb", 0.1282, 0.1132, 0.6061], ["Nb", 0.9993, 0.2267, 0.5118], ["N", 0.8257, 0.5399, 0.9357], ["Nb", 0.4617, 0.3207, 0.6113], ["O", 0.9134, 0.4438, 0.7583], ["N", 0.8798, 0.2663, 0.5563], ["Nb", 0.063, 0.5808, 0.6244], ["O", 0.9279, 0.552, 0.5026], ["N", 0.0676, 0.151, 0.9574], ["O", 0.2819, 0.3065, 0.7174], ["O", 0.1086, 0.162, 0.4702], ["Hf", 0.2129, 0.3652, 0.6665], ["O", 0.9286, 0.6762, 0.7438], ["N", 0.5411, 0.9098, 0.678], ["Hf", 0.2459, 0.7015, 0.6975], ["O", 0.0398, 0.1435, 0.7268], ["O", 0.6861, 0.0532, 0.71], ["O", 0.0898, 0.1137, 0.8628], ["O", 0.313, 0.8342, 0.6577], ["O", 0.7544, 0.4174, 0.8727], ["O", 0.2579, 0.0303, 0.5851], ["O", 0.2608, 0.474, 0.9347], ["N", 0.7054, 0.3842, 0.5001], ["O", 0.5962, 0.1704, 0.4786], ["Nb", 0.6294, 0.6162, 0.605], ["O", 0.2634, 0.8562, 0.8841], ["Hf", 0.591, 0.0703, 0.6519], ["O", 0.1171, 0.4338, 0.6095], ["O", 0.8688, 0.3153, 0.9684], ["O", 0.1084, 0.664, 0.9744], ["O", 0.1672, 0.1936, 0.6523], ["O", 0.1586, 0.6429, 0.8783], ["Hf", 0.628, 0.0509, 0.9242], ["O", 0.8941, 0.2544, 0.8796], ["O", 0.6607, 0.7697, 0.5916], ["O", 0.9866, 0.6114, 0.5762], ["Hf", 0.7963, 0.7151, 0.7791], ["N", 0.7977, 0.0034, 0.5688], ["O", 0.2825, 0.5373, 0.5555], ["O", 0.2692, 0.2135, 0.9091], ["N", 0.2335, 0.811, 0.7512], ["N", 0.8911, 0.8606, 0.7868], ["O", 0.6145, 0.6006, 0.4725], ["O", 0.1701, 0.5361, 0.6776], ["O", 0.0472, 0.4165, 0.9338], ["Hf", 0.0112, 0.5358, 0.7177], ["O", 0.1134, 0.2132, 0.5605], ["O", 0.7564, 0.7774, 0.9149], ["O", 0.4824, 0.3743, 0.8785], ["Hf", 0.8077, 0.6374, 0.8791], ["Nb", 0.0514, 0.7959, 0.7609], ["Hf", 0.5047, 0.5408, 0.6778], ["Nb", 0.5975, 0.4924, 0.5193], ["O", 0.972, 0.4771, 0.8651], ["O", 0.2998, 0.3166, 0.6029], ["Nb", 0.9626, 0.2738, 0.7427], ["N", 0.9434, 0.061, 0.5013], ["O", 0.3665, 0.9852, 0.8129], ["N", 0.5445, 0.9748, 0.6017], ["N", 0.9786, 0.2703, 0.8015], ["O", 0.8129, 0.2318, 0.732], ["Nb", 0.3487, 0.347, 0.9123], ["O", 0.6612, 0.2136, 0.8994], ["Nb", 0.0513, 0.6698, 0.5217], ["O", 0.0788, 0.386, 0.5147], ["N", 0.3642, 0.8349, 0.5772], ["N", 0.0496, 0.9054, 0.7218], ["O", 0.8173, 0.5797, 0.818], ["O", 0.5365, 0.4285, 0.7209], ["Nb", 0.9221, 0.9316, 0.533], ["Nb", 0.5957, 0.7267, 0.9232], ["O", 0.0985, 0.8306, 0.8192], ["O", 0.506, 0.3795, 0.554], ["N", 0.7158, 0.5267, 0.5623], ["O", 0.13, 0.9745, 0.6448], ["N", 0.1359, 0.6082, 0.4792], ["O", 0.8885, 0.9917, 0.8642], ["Hf", 0.2144, 0.3844, 0.5532], ["Hf", 0.8393, 0.4308, 0.533], ["O", 0.5436, 0.1946, 0.8293], ["O", 0.785, 0.0069, 0.9432], ["Hf", 0.8604, 0.4082, 0.8181], ["O", 0.5942, 0.6633, 0.9771], ["Hf", 0.894, 0.888, 0.9181], ["O", 0.7181, 0.1703, 0.6299], ["Hf", 0.4467, 0.2933, 0.7106], ["Nb", 0.1338, 0.0318, 0.7008], ["O", 0.7189, 0.3107, 0.8067], ["O", 0.398, 0.0918, 0.5015], ["Hf", 0.1953, 0.8576, 0.6013], ["O", 0.9119, 0.8481, 0.9788], ["Hf", 0.4676, 0.2553, 0.511], ["O", 0.4776, 0.855, 0.7548], ["N", 0.6444, 0.9955, 0.7846], ["N", 0.7813, 0.8359, 0.5156], ["Nb", 0.1201, 0.8015, 0.8732], ["N", 0.49, 0.211, 0.6558], ["O", 0.0527, 0.3665, 0.7043], ["O", 0.5071, 0.6226, 0.5509], ["O", 0.6683, 0.5996, 0.6589]]}, "structure_after_r2scan": {"lattice_angstrom": [[11.782, 0.0, 0.0], [0.0, 11.782, 0.0], [0.0, 0.0, 32.748]], "sites_fractional": [["Ga", 0.0205, 0.0303, 0.4462], ["In", 0.2479, 0.2471, 0.444], ["Ga", 0.0069, 0.4907, 0.4516], ["In", 0.2373, 0.7056, 0.4526], ["Ga", 0.5316, 0.0129, 0.4683], ["In", 0.7363, 0.2537, 0.4511], ["Ga", 0.5267, 0.4987, 0.4357], ["In", 0.7371, 0.7253, 0.4594], ["As", 0.1156, 0.3771, 0.4013], ["As", 0.3997, 0.125, 0.4064], ["As", 0.1238, 0.8717, 0.4108], ["As", 0.3894, 0.6249, 0.4028], ["As", 0.6298, 0.3673, 0.3938], ["As", 0.8777, 0.13, 0.4044], ["As", 0.6141, 0.8726, 0.4133], ["As", 0.8888, 0.6292, 0.4086], ["Ga", 0.9972, 0.2496, 0.3592], ["In", 0.2551, 0.0034, 0.3627], ["Ga", 0.0009, 0.7535, 0.3622], ["In", 0.2525, 0.5014, 0.3584], ["Ga", 0.496, 0.2472, 0.3576], ["In", 0.7444, 0.9934, 0.3625], ["Ga", 0.5042, 0.7577, 0.3612], ["In", 0.7624, 0.5113, 0.3586], ["As", 0.1151, 0.125, 0.3148], ["As", 0.385, 0.375, 0.3148], ["As", 0.1151, 0.625, 0.3148], ["As", 0.385, 0.875, 0.3148], ["As", 0.6151, 0.125, 0.3148], ["As", 0.885, 0.375, 0.3148], ["As", 0.6151, 0.625, 0.3148], ["As", 0.885, 0.875, 0.3148], ["Ga", 0.0, 0.0, 0.2698], ["In", 0.25, 0.25, 0.2698], ["Ga", 0.0, 0.5, 0.2698], ["In", 0.25, 0.75, 0.2698], ["Ga", 0.5, 0.0, 0.2698], ["In", 0.75, 0.25, 0.2698], ["Ga", 0.5, 0.5, 0.2698], ["In", 0.75, 0.75, 0.2698], ["As", 0.1151, 0.375, 0.2249], ["As", 0.385, 0.125, 0.2249], ["As", 0.1151, 0.875, 0.2249], ["As", 0.385, 0.625, 0.2249], ["As", 0.6151, 0.375, 0.2249], ["As", 0.885, 0.125, 0.2249], ["As", 0.6151, 0.875, 0.2249], ["As", 0.885, 0.625, 0.2249], ["Ga", 0.0, 0.25, 0.1799], ["In", 0.25, 0.0, 0.1799], ["Ga", 0.0, 0.75, 0.1799], ["In", 0.25, 0.5, 0.1799], ["Ga", 0.5, 0.25, 0.1799], ["In", 0.75, 0.0, 0.1799], ["Ga", 0.5, 0.75, 0.1799], ["In", 0.75, 0.5, 0.1799], ["As", 0.1151, 0.125, 0.1349], ["As", 0.385, 0.375, 0.1349], ["As", 0.1151, 0.625, 0.1349], ["As", 0.385, 0.875, 0.1349], ["As", 0.6151, 0.125, 0.1349], ["As", 0.885, 0.375, 0.1349], ["As", 0.6151, 0.625, 0.1349], ["As", 0.885, 0.875, 0.1349], ["Ga", 0.0029, 0.9992, 0.092], ["In", 0.2434, 0.2562, 0.0885], ["Ga", 0.9985, 0.4955, 0.0888], ["In", 0.2534, 0.7444, 0.091], ["Ga", 0.501, 0.0032, 0.0911], ["In", 0.7471, 0.254, 0.0878], ["Ga", 0.5001, 0.4954, 0.0887], ["In", 0.7507, 0.7485, 0.0914], ["As", 0.1055, 0.3725, 0.0389], ["As", 0.3846, 0.1276, 0.0468], ["As", 0.1139, 0.8707, 0.0482], ["As", 0.3727, 0.6085, 0.0435], ["As", 0.6165, 0.3816, 0.0386], ["As", 0.8872, 0.1182, 0.0472], ["As", 0.6177, 0.8764, 0.0466], ["As", 0.8817, 0.6232, 0.0453], ["Ga", 0.9888, 0.2327, 0.9967], ["In", 0.2748, 0.9685, 0.0098], ["Ga", 0.0078, 0.7414, 0.0028], ["In", 0.2042, 0.5317, 0.9941], ["Ga", 0.5045, 0.238, 0.9996], ["In", 0.786, 0.9639, 0.0049], ["Ga", 0.4894, 0.7496, 0.0101], ["In", 0.7336, 0.534, 0.9943], ["O", 0.5372, 0.4386, 0.6174], ["O", 0.0482, 0.9005, 0.5719], ["Nb", 0.8844, 0.389, 0.9228], ["Nb", 0.8477, 0.1285, 0.5899], ["O", 0.1091, 0.6476, 0.7412], ["N", 0.4624, 0.6621, 0.6188], ["O", 0.6936, 0.7999, 0.8222], ["O", 0.1503, 0.6794, 0.5711], ["Nb", 0.1233, 0.4894, 0.8905], ["O", 0.6578, 0.9896, 0.8648], ["O", 0.4603, 0.0315, 0.8936], ["O", 0.0644, 0.9244, 0.9104], ["O", 0.016, 0.7805, 0.5043], ["Nb", 0.3742, 0.6551, 0.5568], ["O", 0.2666, 0.0018, 0.9471], ["O", 0.8138, 0.1065, 0.8046], ["O", 0.5369, 0.2045, 0.7458], ["O", 0.4934, 0.3971, 0.4783], ["O", 0.9903, 0.1245, 0.614], ["O", 0.9462, 0.5722, 0.6568], ["O", 0.2947, 0.2977, 0.5056], ["Nb", 0.6796, 0.8804, 0.5517], ["Hf", 0.391, 0.894, 0.9223], ["Nb", 0.6756, 0.1612, 0.7659], ["O", 0.5829, 0.1264, 0.9749], ["O", 0.6438, 0.6148, 0.8846], ["O", 0.9497, 0.3302, 0.4734], ["N", 0.2664, 0.0451, 0.7243], ["O", 0.1253, 0.728, 0.6452], ["Nb", 0.6075, 0.905, 0.7266], ["Nb", 0.3229, 0.9297, 0.7611], ["Hf", 0.514, 0.0326, 0.8333], ["O", 0.9543, 0.7437, 0.8859], ["O", 0.3827, 0.8397, 0.9829], ["Hf", 0.4241, 0.9907, 0.5551], ["O", 0.6841, 0.7684, 0.7322], ["O", 0.4605, 0.1633, 0.5669], ["O", 0.4217, 0.316, 0.9589], ["Nb", 0.7726, 0.9418, 0.8199], ["Nb", 0.6203, 0.3133, 0.8586], ["Nb", 0.9387, 0.1525, 0.8443], ["O", 0.4493, 0.7398, 0.9025], ["O", 0.3645, 0.396, 0.6553], ["Nb", 0.1481, 0.0848, 0.9178], ["O", 0.3761, 0.6279, 0.701], ["N", 0.5598, 0.9223, 0.5167], ["O", 0.5708, 0.8878, 0.9386], ["Nb", 0.4513, 0.8217, 0.6299], ["O", 0.2145, 0.3977, 0.8631], ["O", 0.3365, 0.7038, 0.5058], ["Nb", 0.1593, 0.1297, 0.6067], ["Nb", 0.0076, 0.2202, 0.5096], ["N", 0.8207, 0.5315, 0.9374], ["Nb", 0.4527, 0.3007, 0.6074], ["O", 0.8997, 0.4497, 0.758], ["N", 0.8755, 0.2382, 0.5477], ["Nb", 0.0683, 0.5823, 0.6205], ["O", 0.9151, 0.5518, 0.4981], ["N", 0.0652, 0.1469, 0.9567], ["O", 0.2793, 0.3198, 0.7224], ["O", 0.1117, 0.1516, 0.4665], ["Hf", 0.1948, 0.3685, 0.6741], ["O", 0.912, 0.6856, 0.739], ["N", 0.5386, 0.902, 0.6748], ["Hf", 0.2337, 0.7046, 0.6986], ["O", 0.0311, 0.1494, 0.729], ["O", 0.6728, 0.0543, 0.7084], ["O", 0.0841, 0.1151, 0.8621], ["O", 0.3082, 0.8324, 0.6581], ["O", 0.7481, 0.4139, 0.8725], ["O", 0.2618, 0.0247, 0.584], ["O", 0.2555, 0.4723, 0.934], ["N", 0.7353, 0.3779, 0.4976], ["O", 0.5971, 0.1602, 0.4772], ["Nb", 0.6301, 0.5998, 0.6003], ["O", 0.2614, 0.8524, 0.8838], ["Hf", 0.5962, 0.0618, 0.6489], ["O", 0.1337, 0.434, 0.6128], ["O", 0.8658, 0.3079, 0.9705], ["O", 0.104, 0.6585, 0.9714], ["O", 0.1648, 0.1976, 0.6601], ["O", 0.1559, 0.6389, 0.8749], ["Hf", 0.6254, 0.0499, 0.9242], ["O", 0.8871, 0.2482, 0.8831], ["O", 0.6733, 0.75, 0.5889], ["O", 0.9679, 0.5628, 0.574], ["Hf", 0.7839, 0.7187, 0.778], ["N", 0.8092, 0.9824, 0.568], ["O", 0.3057, 0.5089, 0.561], ["O", 0.2655, 0.2106, 0.9079], ["N", 0.2272, 0.8098, 0.7523], ["N", 0.8848, 0.8584, 0.7882], ["O", 0.6237, 0.5835, 0.4712], ["O", 0.1565, 0.5407, 0.6794], ["O", 0.0424, 0.4105, 0.9344], ["Hf", 0.994, 0.5459, 0.7148], ["O", 0.1199, 0.1982, 0.5548], ["O", 0.7579, 0.7769, 0.9106], ["O", 0.4723, 0.3665, 0.8754], ["Hf", 0.8159, 0.6269, 0.8826], ["Nb", 0.0389, 0.8009, 0.7594], ["Hf", 0.4853, 0.5317, 0.6702], ["Nb", 0.6168, 0.4649, 0.518], ["O", 0.9604, 0.4819, 0.8676], ["O", 0.2845, 0.2668, 0.5978], ["Nb", 0.9489, 0.2772, 0.7445], ["N", 0.9553, 0.0432, 0.5004], ["O", 0.3601, 0.989, 0.8138], ["N", 0.543, 0.9557, 0.5998], ["N", 0.965, 0.2763, 0.8033], ["O", 0.8, 0.2315, 0.7341], ["Nb", 0.3431, 0.3438, 0.9117], ["O", 0.6516, 0.2131, 0.8979], ["Nb", 0.048, 0.6372, 0.5231], ["O", 0.0543, 0.3881, 0.5331], ["N", 0.3501, 0.8251, 0.577], ["N", 0.042, 0.908, 0.7195], ["O", 0.8132, 0.5896, 0.8198], ["O", 0.5251, 0.425, 0.714], ["Nb", 0.9317, 0.9109, 0.5312], ["Nb", 0.5965, 0.7255, 0.9207], ["O", 0.0939, 0.8335, 0.8189], ["O", 0.5269, 0.3475, 0.551], ["N", 0.7237, 0.5028, 0.5642], ["O", 0.1391, 0.9877, 0.6432], ["N", 0.1308, 0.5779, 0.4789], ["O", 0.8837, 0.9907, 0.864], ["Hf", 0.2097, 0.3693, 0.5545], ["Hf", 0.8668, 0.426, 0.5367], ["O", 0.5588, 0.1897, 0.8235], ["O", 0.7832, 0.0062, 0.9426], ["Hf", 0.854, 0.417, 0.8175], ["O", 0.5932, 0.662, 0.9748], ["Hf", 0.8933, 0.8882, 0.9172], ["O", 0.7284, 0.1508, 0.626], ["Hf", 0.4372, 0.2901, 0.7067], ["Nb", 0.1262, 0.0419, 0.6999], ["O", 0.7118, 0.3194, 0.8048], ["O", 0.4002, 0.0704, 0.4984], ["Hf", 0.1869, 0.8505, 0.6044], ["O", 0.91, 0.8458, 0.9777], ["Hf", 0.4618, 0.2382, 0.5084], ["O", 0.4658, 0.8677, 0.7508], ["N", 0.6348, 0.0025, 0.7831], ["N", 0.7881, 0.8205, 0.5129], ["Nb", 0.1182, 0.7986, 0.8719], ["N", 0.4908, 0.2017, 0.6517], ["O", 0.0375, 0.372, 0.7059], ["O", 0.5243, 0.6032, 0.5467], ["O", 0.6478, 0.5883, 0.6562]]}, "definitions": "The barrier for holes is the channel's valence edge less the insulator's, and that for electrons is the insulator's conduction edge less the channel's. By our own rule, the glass's valence edge passes over one filled level for every 20 anions, which in oxides usually puts it 0.2 to 0.7 eV under the highest, and with nitrogen can put it further. Its conduction edge passes over up to as many empty levels that are spread over fewer than ten atoms.", "run_times": ["r²SCAN and HSE06 on the channel's crystal in our DFT code (8 atoms): 279 s on 16 vCPUs (AMD EPYC).", "melt, quench and vibrations of the glass with PET-MAD, 6 runs (102 atoms): 808 to 2,005 s each on 4 vCPUs (AMD EPYC, Intel Xeon).", "r²SCAN relaxation of the glass in our DFT code, 6 runs (102 atoms): 357 to 1,742 s each on 16 vCPUs (Intel Xeon).", "levels of the glass in our DFT code, once with HSE06 and twice with dielectric-dependent PBE0, 6 runs (102 atoms): 383 to 773 s each on 16 vCPUs (Intel Xeon).", "melt and quench of the insulator on the channel with PET-MAD, 10 runs (238 atoms): 601 to 1,536 s each on 16 vCPUs (AMD EPYC, Intel Xeon).", "r²SCAN relaxation of the stack in our DFT code, 10 runs (238 atoms): 359 to 952 s each on 16 vCPUs (Intel Xeon)."]}